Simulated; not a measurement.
{"formula": "CuPd3Se6", "space_group": "R3", "property": "electric field gradients and quadrupole couplings", "method": {"name": "r²SCAN", "program": "dft", "known_error": "In our tests on 74 crystals, 83 quadrupole couplings of various elements lay typically 10% from the measured ones, and within 25% four times in five, though small ones can be far off."}, "notes": ["The gradients are for atoms at rest. Vzz is the tensor's principal value of largest size. A coupling is the size of eQVzz/h, for the isotope's tabulated quadrupole moment Q (Stone, IAEA, INDC(NDS)-0833, 2021). A site's number counts its element's sites in the structure's order."], "caution": "Some of these results are doubtful; see the notes after them.", "structure": {"cell": {"a": 6.428, "c": 16.8}, "sites": [["Cu", "3a", 0, 0, 0], ["Pd", "3a", 0, 0, 0.1982], ["Pd", "3a", 0, 0, 0.5068], ["Pd", "3a", 0, 0, 0.7011], ["Se", "9b", 0.0007, 0.3067, 0.6024], ["Se", "9b", 0.0072, 0.6999, 0.1002]], "relaxed_in": "r²SCAN", "starting_structure": "a calculated one from the Alexandria database"}, "values": {"sites": {"Cu": {"Vzz_1e21_V_per_m2": -0.53, "asymmetry": 0.0, "Vzz_axis": "along c", "isotope": "63Cu", "quadrupole_coupling_size_MHz": 2.8, "highest_NQR_line_MHz": 1.4}, "Pd1": {"Vzz_1e21_V_per_m2": null}, "Pd2": {"Vzz_1e21_V_per_m2": null}, "Pd3": {"Vzz_1e21_V_per_m2": null}, "Se1": {"Vzz_1e21_V_per_m2": -19.4, "asymmetry": 0.28}, "Se2": {"Vzz_1e21_V_per_m2": -19.2, "asymmetry": 0.52}}}, "ground_state": {"method": "r²SCAN", "program": "dft", "energy_above_hull_meV_per_atom": 69, "magnetic_order": "none"}, "notes_on_the_results": {"notes": ["In 10²¹ V/m², Vzz comes out as +0.31 (asymmetry 0.00) at Pd1, under 0.005 in size at Pd2 and −0.49 (asymmetry 0.00) at Pd3. That isn't given as a value, since it's what is left of large parts that cancel, on which our codes have disagreed.", "By Löwdin's projections, Cu's d orbitals hold 9.63 electrons, and dxy + dx²−y² − (dxz + dyz)/2 − dz² is −0.03, with z along the axis of Vzz. These counts move charge from anions to cations, so they compare only between sites with like neighbours, and to about 0.03 electron. A positive imbalance makes Vzz more positive, but uneven p orbitals, which aren't counted, often outweigh it.", "At Se1 and Se2, a coarser mesh of k-points may change the gradient by up to a quarter, or by 0.04 × 10²¹ V/m² where it is small."]}, "run_times": {"this_property": ["r²SCAN single point with electric field gradients, 2 runs (10 atoms): 23 s (10×10×10 k-mesh) and 57 s (13×13×13 k-mesh) on 16 vCPUs.", "r²SCAN single point (10 atoms, 448 k-points): 26 s on 16 vCPUs (AMD EPYC).", "Together these used 28 vCPU-minutes."]}}